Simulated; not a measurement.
{"formula": "LiCuCo3O8", "space_group": "C2/m", "property": "band gap", "method": {"name": "HSE06, without phonons or spin–orbit coupling", "program": "dft", "known_error": "In our tests on 44 magnetic insulators of 3d metals, HSE06 missed the measured gap, mostly an edge of absorption, by 0.7 eV on average, and was usually too wide."}, "notes": ["HSE06 can hold up moments and open a false gap in a compound that is really a metal, as many with one d electron or a mixed valence are.", "Coordinates of k are in the reciprocal axes of the conventional cell.", "The remaining notes are on the crystal's structure and ground state.", "r²SCAN binds monovalent Cu in oxides too weakly against divalent Cu and the metal, by about 0.1 eV for each Cu atom in our test against measurement. So it makes Cu₂O unstable against CuO and Cu, though the real one is stable.", "r²SCAN+U can choose the wrong magnetic order, or give one to a crystal that really has none."], "caution": "The crystal's structure or ground state is in some doubt; see the notes after the results.", "structure": {"cell": {"a": 9.684, "b": 5.648, "c": 5.864, "beta": 124.45}, "sites": [["Li", "2a", 0, 0, 0], ["Cu", "2c", 0, 0, 0.5], ["Co", "2d", 0, 0.5, 0.5], ["Co", "4f", 0.25, 0.25, 0.5], ["O", "4i", 0.2323, 0, 0.6914], ["O", "4i", 0.261, 0, 0.299], ["O", "8j", 0.0191, 0.2544, 0.2994]], "relaxed_in": "r²SCAN+U (U = 2.3 eV on Co)", "starting_structure": "a calculated one from the Materials Project"}, "values": {"band_gap_eV": 0.68, "gap_type": "direct", "valence_top_at": "zone-boundary point k = (1, 0, 0)", "conduction_bottom_at": "zone-boundary point k = (1, 0, 0)", "least_direct_gap_eV": 0.68, "sizes_of_the_largest_moments_within_atomic_spheres_μB": {"Co": 0.98, "Cu": 0.58, "O": 0.11}}, "ground_state": {"method": "r²SCAN+U", "program": "dft", "energy_above_hull_meV_per_atom": 137, "band_gap_eV": 0.0, "magnetic_order": "ferrimagnetic"}, "notes_on_the_results": {"notes": ["Both edges belong to the minority spin.", "The structure was relaxed as a metal's, since r²SCAN+U leaves it no gap.", "The remaining notes are on the crystal's structure and ground state.", "One compound that might be among its lowest competing phases, Cu₅Co₁₉O₃₂ (structure by analogy, space group R3m, with 56 atoms in its primitive cell), went uncalculated, so the energy above the hull may be too low.", "The crystal comes out as a metal with its U, which suits insulators: a U favours moments, and an order of charges or orbitals that would open a gap can be missed."]}, "run_times": {"this_property": ["HSE06 single point with band energies, 3 runs (13 atoms, 5×5×5 k-mesh, spin-polarised): from 96 s (bands at 13 k-points) to 4.3 min (bands at 5 k-points) on 16 vCPUs (Intel Xeon), summing to 7.9 min.", "PBEsol+U single point, 6 runs (13 atoms, 3×3×3 k-mesh, spin-polarised): 9 to 12 s each on 4 vCPUs (Intel Xeon), summing to 61 s.", "PBEsol+U search for the lowest filling of the orbitals (13 atoms, 3×3×3 k-mesh, spin-polarised, light settings): 60 s on 4 vCPUs (Intel Xeon).", "Together these used 2.2 vCPU-hours."]}}